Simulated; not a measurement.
{"film": "Rh", "face": "Rh(111)", "precursor": "Rh(hfac)(CO)2", "co_reactants": ["AlH3(N(CH3)3)"], "abbreviations": {"Hhfac": "hexafluoroacetylacetone (enol), C5H2O2F6", "hfac": "hexafluoroacetylacetonate, C5HO2F6"}, "about": "A calculated cycle of thermal atomic layer deposition (ALD), in growth on one face of the film itself, so it says nothing of nucleation on another material. Its values are calculated, and use a measurement only where they say so. The precursor and the process may never have been tried, and volatility wasn't calculated. * marks an adsorbed species, (g) a gas and (s) a solid. Formulas show which atoms are joined, and no multiple bonds.", "caveat": "In rev-vdW-DF2's tests of this slab with Cl, CO and an adatom, a finer k-mesh than the energies' moved an energy of adsorption by up to 0.01 eV (0.6%), a wider cell (where the site was the same) by 0.04 eV (2.1%), and more held layers by 0.06 eV (3.0%), where the percentages are of those energies' mean size. The clean slab has no moment in rev-vdW-DF2, but r²SCAN+rVV10 has a magnetic state that is 3 meV an atom lower, which isn't used.", "series": ["Thermal ALD on Rh(111) with AlH3(N(CH3)3), in which the metal's precursor changes", "Thermal ALD on Rh(111) from Rh(hfac)(CO)2, in which the co-reactant changes", "Thermal ALD from Rh(hfac)(CO)2 and AlH3(N(CH3)3), in which the film or its face changes"], "conditions": "Rh(hfac)(CO)2 at 10 Pa for 2 s, then AlH3(N(CH3)3) at 100 Pa for 10 s, each followed by 5 s in vacuum.", "method": {"slab": "The slab was cut from the crystal at rev-vdW-DF2's lattice (a = 3.811 Å), and is 6.6 Å thick, with its lowest 50% of atoms held.", "dft": "Plane-wave PAW DFT in our DFT code. Each adsorbed fragment and each step was calculated alone on a slab about 11 to 14 Å wide. Learned potentials proposed poses and paths, and rev-vdW-DF2 gave the structures and the adsorbates' harmonic vibrations. r²SCAN+rVV10, optB88-vdW and RPBE are single points on those. optB88-vdW is close kin to rev-vdW-DF2, so their agreement shows little. RPBE has no dispersion, and can leave a molecule unbound on those structures, which acts as a false barrier to its landing, so its kinetics means little for bulky precursors.", "network": "The steps were listed by rule: the loss of each ligand, the scissions of small fragments, chosen transfers of H and of ligands, and the ways to volatile products. A step outside that list may be faster. A metal complex or silane that any of our cycles doses is taken only in the pose in which it lands, even where a step makes it on the face. Some have a form that is lower by 0.2 to about 2 eV, so such a step can be far too slow. A larger ligand breaks down only by the one or two routes that a rough search with the learned potential PET-MAD found easiest, and takes H in one order. That choice matters: for one Ru precursor, adding other cycles' carbon fragments cut the growth 7 to 600 times, and the precursor's own deposition thousands of times. The co-reactant by itself runs on all this cycle's steps, which depend on the precursor's ligands, so its own deposit, and whether growth counts as self-limited, can differ greatly between cycles on one face.", "rates": "Harmonic transition-state theory, on the adsorbates' own modes less a saddle's lowest, with those under 50 cm⁻¹ raised to that, and ideal gases with their full entropy. There's no tunnelling, and equivalent paths count once. Diffusion and a molecule's landing in its adsorbed state are assumed to have no barrier. An atom joins or leaves a solid, with no barrier, as a bare adatom. On a flat face a lone one usually lies well above the solid, so the last ligand may leave more easily at a real step or island. A metal atom can also do so with one of the face's O, as at a kink, and in a further run with one halogen. Either can give etching, which may or may not be real. Where DFT's layers of a compound film's own elements, or of Al or Zn, gather into islands, atoms also pass straight between those and the solids, which can speed etching as well as growth, though a step's values are a lone adatom's. Other atoms first have to leave theirs.", "simulation": "Our own mean-field rate equations, with 15 sites a nm² and nothing fitted to measurements, ran from the clean face for up to 100 cycles. Residues can go on building up for thousands, so even a growth that isn't marked as still changing may later fall, or stop. By-products never return, one with a metal, Si or B but no C or H leaves no faster than its vapour pressure in that functional allows (where it isn't also a reactant, and the calculated solids and 100 Pa of O2 can make it up; RPBE's is often many powers of ten above the others', and can give false etching), and the face keeps its structure. In a cycle, residues stay on top and block the face, and a solid that their chemical potentials favour is only noted. The precursor was also run by itself, on the steps that all its cycles on this face share, and once more with its metal's carbides, nitrides, oxides and phosphides free to grow and one atomic layer of the film within reach. Any carbon of its own can also become graphite, with no barrier, in a third such run, and in no other. In those three its own O, and its N except on a nitride, are crowded as its other fragments are. No other solid has a surface of its own, so the model can miss the growth of an oxide that ends a real window. The cycles ended sooner only where they repeated exactly, or were very slow to integrate. Any others are marked as still changing if their deposit varied by over 5% plus 0.005 atoms a nm² in the last 30, unless they swing. A swing's mean can depend on the time steps. Bare foreign adatoms that are under 1e-20 a site name no solid, unless the face also holds islands of them, or bare carbon chains.", "crowding": "A fragment's binding weakens as in DFT's layers of it, or of one with the same two or more atoms other than H, and steeply beyond the densest, which a small cell can make too sharp for a large ligand. Any other, and NH3, is raised by the layer's spreading pressure times its van der Waals footprint, and if it's volatile by at most its binding. Any attraction in DFT's layers is left out, unless single atoms gather into islands. A gas with a calculated vapour pressure counts as volatile above 1e-4 Pa, a sharp switch that can itself start or stop the growth. Only this cycle's own layers lend their curves, so another cycle on this face may crowd the same fragment differently. A molecule that may lie on top of the layer takes almost no room, so one that evaporates slowly can pile up past a layer. A metal complex's saddle is raised as its reactants are, and any other by the mean of its two sides. There are no hydrogen bonds between unlike species, so NH3 and H2O are hindered too much. In 5678 of our rev-vdW-DF2 calculations of a fragment or a saddle in a layer of another, made after this rule was chosen, the mean rise was 0.52 eV, and 0.80 eV by this rule, whose mean error was 0.50 eV (77% of the rises' mean size). 40% of those layers were of O, CO, Cl or F, and 75% on pure metals. A full layer can jam, since a step's products need their whole size in it, which can give a false lack of growth. Growth can be very sensitive to those sizes: making one residue 7% smaller cut one cycle's a hundredfold, and giving fragments that differ only in H their own sizes, in place of one, moved some onsets by over 200 K, in several functionals alike. The model also assumes that H crowds only H, that bare metal atoms crowd only each other, that a co-reactant's own O, N, halogen, Si, B, Al or Zn species crowd only each other (but for O beside a halide or oxide precursor), and that all the rest crowd each other. In DFT's layers those groups do crowd each other. The assumption stands in for a real layer's defects and for reactions on top of it, so the groups' amounts can add up to more than a real face holds. One further run has a single group. Where a layer was calculated in two cells, and its lone fragment binds more strongly in the wider one than in the narrower, that gain is left out, as is any smaller repulsion. Once off its Al, the alane's amine is crowded with the precursor's residues, on its own layer's curve, but is raised by at most its binding."}, "checks_against_measurements": ["This model missed our pass mark against published processes (70% of each outcome right, and temperatures within 50 K, better than guessing their median and 75% in order). So did an earlier version, whose cases guided its changes. It ran at its own doses, on flat faces, and is fitted to no case, but wasn't built blind to any. Growth counted, self-limited or not, at any temperature that the paper tried, unless one foreign solid stayed favoured. The figures are rev-vdW-DF2's. Its new cases are too few for a pass. Of 6 processes that grew the metal, it grew it in 3, but all of those are just old cases with one more dose. In 6 that grew an oxide or a nitride, it grew no metal, but nothing else either. For 7 precursors, its temperatures of decomposition were a mean 219 K from the published ones (42% of the absolute temperature; +162 K with its sign), or 120 K (23%; +40 K) if their carbon can become graphite, against 85 K for guessing their median. Many of the published ones are only upper bounds, and one is disputed. On the old cases, which are no test of the changes, it grew the metal in 19 of the 24 that did (RPBE in 4, and rev-vdW-DF2 in 2 if every adsorbate crowds every other), and wrongly in 3 of the 11 that didn't. It was off by 78 K (16%; +58 K) in 18 lowest reported temperatures of growth, against 47 K for guessing, and by 267 K (50%; +255 K) in 8 of decomposition, or 126 K (24%; +37 K) with graphite, against 86 K. Temperatures outside 50 to 650 °C count as those ends, and without graphite 9 of the 15 precursors didn't decompose below 650 °C. Most of the processes that grew the metal burn the ligands of Ru, Rh or Ir, and none confirms the model's growth from a chloride, or of a silicide or an aluminide.", "Against the tabulated enthalpies of 26 whole reactions of 12 precursors (halides, carbonyls and RuO₄), for each molecule of precursor, the mean absolute error was 1.57 eV (47% of the mean size) in rev-vdW-DF2, 1.59 (47%) in r²SCAN+rVV10, 1.94 (57%) in optB88-vdW and 1.76 (52%) in RPBE. Every one was too far uphill in every method, so the methods' spread doesn't show this error. VASP repeated three of them in all but RPBE, and was a further 0.05 to 0.36 eV uphill (2% to 13% of the error). In rev-vdW-DF2, 93 differences between them of over 0.3 eV (5.1 on average) were 15% off, and 95% had the right sign. So rev-vdW-DF2 missed our pass mark (0.5 eV and 15%). For 3 that burn two precursors' ligands, the mean absolute error was 5.53 eV (8.9% of the mean size) in rev-vdW-DF2, 4.46 (7.1%) in r²SCAN+rVV10, 5.67 (9.1%) in optB88-vdW and 4.88 (7.8%) in RPBE. So rev-vdW-DF2 missed our pass mark (the same).", "Against 15 barriers of small molecules on Ru, Rh, Ir and NiAl, derived from measurements (three are those of functionals that match molecular beams, one of them RPBE), the mean absolute error was 0.41 eV (46% of the mean size) in rev-vdW-DF2, 0.50 (55%) in r²SCAN+rVV10, 0.35 (39%) in optB88-vdW and 0.16 (18%) in RPBE. On average rev-vdW-DF2 put the 7 from the gas 0.56 eV (77%) too low, the 5 splittings on the surface 0.29 eV (31%) too low and the 3 recombinations 0.28 eV (22%) too high. In rev-vdW-DF2, 29 differences between them of over 0.2 eV (0.87 on average) were 58% off, and 86% had the right sign. So rev-vdW-DF2 missed our pass mark (0.2 eV and 25%, with differences under 50% off and 85% right in sign). RPBE met it. Trends between faces are barely tested. No measured case had a halogen, a precursor or a large ligand, or was on Mo or a silicide.", "Against 9 binding energies of H, O and small molecules on Ru, Rh and Ir, derived from measurements, the mean absolute error was 0.33 eV (29% of the mean size) in rev-vdW-DF2, 0.49 (43%) in r²SCAN+rVV10, 0.33 (29%) in optB88-vdW and 0.29 (25%) in RPBE. In rev-vdW-DF2, all of them were too strong. RPBE's error is mostly that of NH₃ and two alkanes, which it binds too weakly or not at all. In rev-vdW-DF2, 7 differences between them of over 0.2 eV (0.61 on average) were 25% off, and 100% had the right sign. So rev-vdW-DF2 missed our pass mark (0.2 eV and 25%, with differences under 50% off and 85% right in sign). Trends between faces are barely tested. No measured case had a halogen, a precursor or a large ligand, or was on Mo or a compound."], "this_network": {"fragments": 100, "steps": {"with a saddle": 149, "with an estimated top": 3, "dropped, since a fragment of theirs falls apart by itself": 1}, "layers": 20}, "how_steps_are_given": "Each functional's list is the reaction energy and the barrier (electronic, in eV), and log10 of the rate constant per second at 200, 300 and 400 °C. All are for the bare face, and count from reactants that lie apart, so crowding changes them. A rate is the constant times each reactant's coverage, and a landing's is for one site at its dose's pressure. The bonds and the prefactor are rev-vdW-DF2's, and the prefactor goes with the electronic barrier at 300 °C. The lists of fastest steps rank only scissions, chosen transfers and desorption, and not additions or most other reverse steps, which may be faster.", "cycle": {"simulation": "rev-vdW-DF2's at 125 °C", "outcome": "the cycles deposit an excess of the co-reactant's metal, off the film's composition, with solid RhAl favoured; the co-reactant by itself, from the clean face, goes on depositing its own metal", "its last cycle's balance for each Rh atom, to two figures, without traces but with side reactions, which an endless supply of gas can make huge": "Rh(hfac)(CO)2(g) + 210 AlH3(N(CH3)3)(g) → 210 Al(s) + Rh(s) + AlH2(hfac)(g) + 210 N(CH3)3(g) + 2 CO(g) + 320 H2(g)", "doubt": "For its gases to leave at 125 °C, the model's crowding has to weaken their binding: AlH2(hfac)'s by at least 1.4 eV. On a real face they may stay, or react in another way.", "route": "One closed route along that cycle's net flows, for one unit of Rh. Others run beside it, so its net reaction needn't be the balance.", "net": {"reaction": "Rh(hfac)(CO)2(g) + AlH3(N(CH3)3)(g) → Rh(s) + AlH2(hfac)(g) + N(CH3)3(g) + 2 CO(g) + 1/2 H2(g)", "electronic energy, and free energy at 200, 300 and 400 °C with each gas at 1 bar, in eV": {"rev-vdW-DF2": [0.22, -1.64, -1.99, -2.34], "r²SCAN+rVV10": [0.34, -1.51, -1.86, -2.21], "optB88-vdW": [0.23, -1.63, -1.98, -2.33], "RPBE": [0.2, -1.66, -2.01, -2.36]}, "agreement": "The functionals agree on the sign at 300 °C, where they differ by up to 0.15 eV, or 8% of its mean size.", "by_other_methods": {"about": "Enthalpy at 298 K, partly from measurement. The gases and the solid's free atoms are in each method, in Gaussians, with rev-vdW-DF2's vibrations. The atoms condense by their elements' measured enthalpies of sublimation (CRC Handbook, 2000), and a compound forms from its elements in rev-vdW-DF2. It has no spin–orbit coupling, whose lowering of a heavy atom would put deposition further downhill. No rate or simulation uses it. Against the tabulated enthalpies of 12 reductions of gaseous halides and oxides by H₂, the mean absolute error was 0.46 eV (20% of the mean size) in ωB97M-V, 0.55 (23%) in ωB97M(2) and 0.35 (15%) in CCSD(T). So ωB97M-V missed our pass mark (0.5 eV and 15%). On the 26 reactions by which the slabs' methods were checked, the mean absolute error was 0.72 eV (21% of the mean size) in ωB97M-V, 0.85 (25%) in ωB97M(2) and 0.32 (9.4%) in CCSD(T). On the 3 that burn ligands, the mean absolute error was 1.68 eV (2.7% of the mean size) in ωB97M-V, 1.68 (2.7%) in ωB97M(2) and 0.32 (2.1%) in CCSD(T) (on the 1 that gave a value). No scored case had Rh or Ir.", "enthalpy_at_25_°C_eV": {"CCSD(T)": -0.5, "ωB97M-V": -0.93, "ωB97M(2)": -0.3}}}, "doses": [{"dose": "Rh(hfac)(CO)2", "sum": "Rh(hfac)(CO)2(g) + 2 AlH* → Rh(s) + AlH2(hfac)(g) + Al* + 2 CO(g)", "steps": [{"step": "Rh(hfac)(CO)2(g) → Rh(hfac)(CO)2*", "rev-vdW-DF2": [-3.38, 0.0, 3.6, 3.6, 3.5], "r²SCAN+rVV10": [-4.25, 0.0, 3.6, 3.6, 3.5], "optB88-vdW": [-3.41, 0.0, 3.6, 3.6, 3.5], "RPBE": [-0.41, 0.0, 1.5, 0.8, 0.3]}, {"step": "Rh(hfac)(CO)2* → Rh(CO)2* + hfac*", "rev-vdW-DF2": [0.13, 0.87, 3.9, 5.5, 6.6], "r²SCAN+rVV10": [0.09, 0.89, 3.7, 5.3, 6.4], "optB88-vdW": [0.23, 0.9, 3.6, 5.2, 6.4], "RPBE": [0.88, 3.8, 5.4, 6.5], "bonds_at_the_saddle": "Rh–O 2.37 Å", "log10_prefactor": 13.1}, {"step": "Rh(CO)2* → Rh(CO)* + CO*", "rev-vdW-DF2": [0.16, 0.29, 10.0, 10.6, 11.0], "r²SCAN+rVV10": [0.25, 0.35, 9.4, 10.1, 10.5], "optB88-vdW": [0.13, 0.24, 10.6, 11.0, 11.4], "RPBE": [0.0, 0.12, 11.8, 12.0, 12.2], "bonds_at_the_saddle": "Rh–O 3.14 Å", "log10_prefactor": 13.1}, {"step": "Rh(CO)* → Rh* + CO*", "rev-vdW-DF2": [0.14, 0.35, 9.2, 9.9, 10.3], "r²SCAN+rVV10": [0.17, 0.31, 9.6, 10.2, 10.6], "optB88-vdW": [0.18, 0.34, 9.3, 9.9, 10.4], "RPBE": [0.25, 0.42, 8.5, 9.3, 9.8], "bonds_at_the_saddle": "Rh–C 2.54 Å", "log10_prefactor": 12.9}, {"step": "AlH* → Al* + H*", "times": "2", "rev-vdW-DF2": [-0.19, 12.2, 12.4, 12.5], "r²SCAN+rVV10": [-0.22, 0.09, 12.4, 12.5, 12.6], "optB88-vdW": [-0.1, 0.17, 11.5, 11.8, 12.0], "RPBE": [-0.01, 0.25, 10.7, 11.2, 11.5], "bonds_at_the_saddle": "Al–H 2.33 Å", "log10_prefactor": 13.3}, {"step": "Al* + hfac* → Al(hfac)*", "rev-vdW-DF2": [-1.2, 0.25, 10.2, 10.7, 11.0], "r²SCAN+rVV10": [-1.25, 0.35, 9.2, 9.8, 10.3], "optB88-vdW": [-1.27, 0.24, 10.3, 10.8, 11.1], "RPBE": [-1.32, 0.27, 10.0, 10.5, 10.8], "bonds_at_the_saddle": "Al–O 2.95 Å", "log10_prefactor": 12.8}, {"step": "Al(hfac)* + H* → AlH(hfac)*", "rev-vdW-DF2": [0.02, 12.3, 12.6, 12.7], "r²SCAN+rVV10": [-0.02, 0.1, 12.4, 12.7, 12.8], "optB88-vdW": [-0.02, 0.08, 12.6, 12.8, 12.9], "RPBE": [-0.05, 0.05, 13.0, 13.1, 13.1], "bonds_at_the_saddle": "Al–H 2.56 Å", "log10_prefactor": 13.5}, {"step": "AlH(hfac)* + H* → AlH2(hfac)*", "rev-vdW-DF2": [0.74, 0.77, 4.6, 6.1, 7.1], "r²SCAN+rVV10": [0.75, 0.77, 4.6, 6.1, 7.1], "optB88-vdW": [0.73, 0.77, 4.5, 6.0, 7.1], "RPBE": [0.73, 0.79, 4.3, 5.9, 6.9], "bonds_at_the_saddle": "Al–H 2.33 Å", "log10_prefactor": 12.8}, {"step": "AlH2(hfac)* → AlH2(hfac)(g)", "rev-vdW-DF2": [3.08, 3.08, -13.1, -7.4, -3.4], "r²SCAN+rVV10": [3.94, 3.94, -22.2, -15.0, -9.9], "optB88-vdW": [2.99, 2.99, -12.1, -6.6, -2.8], "RPBE": [0.79, 0.79, 11.3, 12.8, 13.1], "log10_prefactor": 19.7}, {"step": "CO* → CO(g)", "times": "2", "rev-vdW-DF2": [2.1, 2.1, -5.7, -1.9, 0.7], "r²SCAN+rVV10": [2.3, 2.3, -7.8, -3.7, -0.8], "optB88-vdW": [2.0, 2.0, -4.6, -1.0, 1.5], "RPBE": [1.58, 1.58, -0.2, 2.7, 4.6], "log10_prefactor": 16.6}, {"step": "Rh* → Rh(s)", "reaction_energy_eV": {"rev-vdW-DF2": -1.55, "r²SCAN+rVV10": -1.62, "optB88-vdW": -1.47, "RPBE": -1.36}}]}, {"dose": "AlH3(N(CH3)3)", "sum": "AlH3(N(CH3)3)(g) + Al* → 2 AlH* + N(CH3)3(g) + 1/2 H2(g)", "steps": [{"step": "AlH3(N(CH3)3)(g) → AlH3(N(CH3)3)*", "rev-vdW-DF2": [-4.02, 0.0, 4.9, 4.9, 4.9], "r²SCAN+rVV10": [-4.65, 0.0, 4.9, 4.9, 4.9], "optB88-vdW": [-3.84, 0.0, 4.9, 4.9, 4.9], "RPBE": [-2.84, 0.0, 4.9, 4.9, 4.9]}, {"step": "AlH3(N(CH3)3)* → AlH2(N(CH3)3)* + H*, with no saddle by assumption", "note": "Many starts of AlH3(N(CH3)3)* fell apart as they relaxed on the learned potential PET-MAD, so the simulation lets it split and rejoin with no saddle, beside any path that has one. DFT didn't test that.", "reaction_energy_eV": {"rev-vdW-DF2": -0.1, "r²SCAN+rVV10": -0.08, "optB88-vdW": -0.08, "RPBE": -0.09}}, {"step": "AlH2(N(CH3)3)* → AlH(N(CH3)3)* + H*", "rev-vdW-DF2": [-0.07, 0.05, 13.0, 13.1, 13.1], "r²SCAN+rVV10": [-0.04, 0.06, 13.0, 13.1, 13.1], "optB88-vdW": [-0.04, 0.06, 13.0, 13.1, 13.1], "RPBE": [-0.08, 0.05, 13.0, 13.1, 13.1], "bonds_at_the_saddle": "Al–H 2.45 Å", "log10_prefactor": 13.5}, {"step": "AlH(N(CH3)3)* → Al(N(CH3)3)* + H*", "rev-vdW-DF2": [-0.08, 0.04, 13.0, 13.1, 13.1], "r²SCAN+rVV10": [-0.06, 0.06, 13.0, 13.1, 13.1], "optB88-vdW": [-0.05, 0.06, 13.0, 13.1, 13.1], "RPBE": [-0.08, 0.05, 13.0, 13.1, 13.1], "bonds_at_the_saddle": "Al–H 2.47 Å", "log10_prefactor": 13.4}, {"step": "Al(N(CH3)3)* → Al* + N(CH3)3*", "rev-vdW-DF2": [0.29, 1.11, 2.1, 4.1, 5.5], "r²SCAN+rVV10": [0.28, 1.25, 0.7, 2.9, 4.4], "optB88-vdW": [0.27, 1.07, 2.5, 4.4, 5.8], "RPBE": [0.9, 1.17, 1.4, 3.5, 5.0], "bonds_at_the_saddle": "Al–N 3.31 Å", "log10_prefactor": 13.8}, {"step": "N(CH3)3* → N(CH3)3(g)", "rev-vdW-DF2": [1.33, 1.33, 3.6, 5.9, 7.5], "r²SCAN+rVV10": [1.6, 1.6, 0.7, 3.5, 5.4], "optB88-vdW": [1.4, 1.4, 2.8, 5.2, 6.9], "RPBE": [0.1, 0.1, 13.0, 13.1, 13.1], "log10_prefactor": 17.6}, {"step": "Al* + H* → AlH*", "times": "2", "rev-vdW-DF2": [0.19, 0.3, 10.5, 11.1, 11.5], "r²SCAN+rVV10": [0.22, 0.32, 10.3, 10.9, 11.3], "optB88-vdW": [0.1, 0.27, 10.8, 11.3, 11.7], "RPBE": [0.01, 0.26, 10.9, 11.4, 11.8], "bonds_at_the_saddle": "Al–H 2.33 Å", "log10_prefactor": 13.7}, {"step": "2 H* → H2*", "times": "1/2", "rev-vdW-DF2": [0.57, 0.59, 7.6, 8.9, 9.8], "r²SCAN+rVV10": [0.62, 0.63, 7.1, 8.5, 9.4], "optB88-vdW": [0.53, 0.57, 8.1, 9.3, 10.1], "RPBE": [0.53, 0.55, 8.1, 9.3, 10.1], "bonds_at_the_saddle": "H–H 1.17 Å", "log10_prefactor": 14.1}, {"step": "H2* → H2(g)", "times": "1/2", "rev-vdW-DF2": [0.47, 0.47, 9.4, 10.2, 10.7], "r²SCAN+rVV10": [0.65, 0.65, 7.4, 8.6, 9.3], "optB88-vdW": [0.39, 0.39, 10.3, 10.9, 11.3], "RPBE": [0.22, 0.22, 12.0, 12.3, 12.6], "log10_prefactor": 14.3}]}]}, "competing_reactions": {"fastest_steps_of_each_reactant_and_ligand": {"Rh(hfac)(CO)2*": [{"step": "Rh(hfac)(CO)2* → Rh(hfac)(CO)* + CO*", "rev-vdW-DF2": [0.09, 0.4, 9.3, 10.0, 10.6], "r²SCAN+rVV10": [0.2, 0.44, 8.9, 9.7, 10.3], "optB88-vdW": [0.09, 0.38, 9.5, 10.2, 10.7], "RPBE": [-0.15, 0.27, 10.7, 11.2, 11.6], "bonds_at_the_saddle": "Rh–C 2.93 Å", "log10_prefactor": 13.5}, {"step": "Rh(hfac)(CO)2* → Rh(CO)2* + hfac*", "values": "as above"}, {"step": "Rh(hfac)(CO)2* → Rh(CF3C(O)CC(CF3)O)(CO)2* + H*", "rev-vdW-DF2": [0.29, 1.36, 0.4, 2.7, 4.3], "r²SCAN+rVV10": [0.29, 1.48, -0.8, 1.7, 3.5], "optB88-vdW": [0.41, 1.49, -0.9, 1.6, 3.4], "RPBE": [0.26, 1.28, 1.3, 3.4, 5.0], "bonds_at_the_saddle": "C–H 1.58 Å", "log10_prefactor": 14.7}, {"step": "Rh(hfac)(CO)2* → Rh(hfac)(CO)2(g)", "rev-vdW-DF2": [3.38, 3.38, -16.6, -10.3, -5.9], "r²SCAN+rVV10": [4.25, 4.25, -25.9, -17.9, -12.4], "optB88-vdW": [3.41, 3.41, -16.9, -10.5, -6.1], "RPBE": [0.41, 0.41, 13.0, 13.1, 13.1], "log10_prefactor": 19.5}], "AlH3(N(CH3)3)*": [{"step": "AlH3(N(CH3)3)* → AlH2(N(CH3)3)* + H*", "rev-vdW-DF2": [-0.1, 0.04, 13.0, 13.1, 13.1], "r²SCAN+rVV10": [-0.08, 0.06, 13.0, 13.1, 13.1], "optB88-vdW": [-0.08, 0.05, 13.0, 13.1, 13.1], "RPBE": [-0.09, 0.06, 13.0, 13.1, 13.1], "bonds_at_the_saddle": "Al–H 2.38 Å", "log10_prefactor": 13.5}, {"step": "AlH3(N(CH3)3)* → AlH3* + N(CH3)3*", "rev-vdW-DF2": [0.35, 1.49, -1.6, 1.0, 2.9], "r²SCAN+rVV10": [0.4, 1.61, -2.9, -0.1, 1.9], "optB88-vdW": [0.28, 1.45, -1.2, 1.3, 3.1], "RPBE": [0.73, 1.54, -2.1, 0.6, 2.5], "bonds_at_the_saddle": "Al–N 3.30 Å", "log10_prefactor": 14.1}, {"step": "AlH3(N(CH3)3)* → AlH3(N(CH3)3)(g)", "rev-vdW-DF2": [4.02, 4.02, -25.0, -17.7, -12.6], "r²SCAN+rVV10": [4.65, 4.65, -31.7, -23.3, -17.4], "optB88-vdW": [3.84, 3.84, -23.1, -16.1, -11.3], "RPBE": [2.84, 2.84, -12.4, -7.3, -3.8], "log10_prefactor": 17.6}], "CO*": [{"step": "CO* → CO(g)", "values": "as above"}, {"step": "CO* → C* + O*", "rev-vdW-DF2": [0.96, 2.8, -16.9, -11.8, -8.2], "r²SCAN+rVV10": [0.79, 2.83, -17.2, -12.1, -8.4], "optB88-vdW": [1.0, 2.84, -17.4, -12.2, -8.5], "RPBE": [1.24, 3.04, -19.5, -13.9, -10.0], "bonds_at_the_saddle": "C–O 1.86 Å", "log10_prefactor": 12.8}], "hfac*": [{"step": "hfac* → CHC(CF3)O* + CF3CO*", "rev-vdW-DF2": [-0.02, 0.72, 6.4, 7.7, 8.6], "r²SCAN+rVV10": [-0.02, 0.78, 5.7, 7.1, 8.1], "optB88-vdW": [0.06, 0.77, 5.8, 7.2, 8.2], "RPBE": [-0.26, 0.6, 7.7, 8.8, 9.5], "bonds_at_the_saddle": "C–C 1.93 Å", "log10_prefactor": 14.0}, {"step": "hfac* → CF3C(O)CC(CF3)O* + H*", "rev-vdW-DF2": [0.19, 0.84, 6.0, 7.4, 8.3], "r²SCAN+rVV10": [0.27, 0.91, 5.3, 6.8, 7.8], "optB88-vdW": [0.23, 0.94, 5.0, 6.5, 7.6], "RPBE": [-0.14, 0.83, 6.2, 7.5, 8.4], "bonds_at_the_saddle": "C–H 1.66 Å", "log10_prefactor": 14.8}], "N(CH3)3*": [{"step": "N(CH3)3* → CH3N(CH2)CH3* + H*", "rev-vdW-DF2": [-0.17, 0.7, 6.8, 7.9, 8.6], "r²SCAN+rVV10": [-0.23, 0.68, 6.9, 8.0, 8.7], "optB88-vdW": [-0.07, 0.81, 5.6, 6.8, 7.7], "RPBE": [-0.01, 0.84, 5.2, 6.6, 7.5], "bonds_at_the_saddle": "C–H 1.47 Å", "log10_prefactor": 14.0}, {"step": "N(CH3)3* → N(CH3)3(g)", "values": "as above"}]}, "the_precursor_alone": {"about": "One dose and purge of the precursor on the clean face at 400 °C, in rev-vdW-DF2's simulation.", "gases_given_off_less_taken_up_per_nm2": {"CO(g)": 10, "Rh(hfac)(CO)2(g)": -3.1, "CF3CHO(g)": 2.0, "HF(g)": 0.38, "H2(g)": 0.37}, "left_on_each_nm2": {"CF*": 5.8, "F*": 2.0, "CF3*": 1.5}, "one_of_its_routes": "Rh(hfac)(CO)2(g) → Rh(s) + CF3CHO(g) + 1/2 CF3* + 3 CO(g) + 3/2 CF*", "steps": [{"step": "Rh(hfac)(CO)2(g) → Rh(hfac)(CO)2*", "values": "as above"}, {"step": "Rh(hfac)(CO)2* → Rh(hfac)(CO)* + CO*", "values": "as above"}, {"step": "Rh(hfac)(CO)* → Rh(CO)* + hfac*", "rev-vdW-DF2": [0.21, 5.8, 7.0, 7.9], "r²SCAN+rVV10": [0.14, 0.6, 6.5, 7.6, 8.3], "optB88-vdW": [0.28, 0.72, 5.1, 6.4, 7.4], "RPBE": [0.25, 0.81, 4.2, 5.7, 6.7], "bonds_at_the_saddle": "Rh–O 2.77 Å", "log10_prefactor": 12.8}, {"step": "hfac* → CF3C(O)CC(CF3)O* + H*", "values": "as above"}, {"step": "CF3C(O)CC(CF3)O* → CC(CF3)O* + CF3CO*", "rev-vdW-DF2": [-0.26, 0.64, 6.4, 7.5, 8.3], "r²SCAN+rVV10": [-0.39, 0.61, 6.8, 7.8, 8.5], "optB88-vdW": [-0.15, 0.74, 5.4, 6.7, 7.6], "RPBE": [-0.13, 0.85, 4.2, 5.6, 6.7], "bonds_at_the_saddle": "C–C 1.95 Å", "log10_prefactor": 13.1}, {"step": "CC(CF3)O* → CF3CO* + C*", "rev-vdW-DF2": [-0.1, 0.69, 6.0, 7.2, 8.1], "r²SCAN+rVV10": [-0.23, 0.67, 6.2, 7.4, 8.2], "optB88-vdW": [-0.08, 0.71, 5.8, 7.0, 7.9], "RPBE": [0.02, 0.7, 5.9, 7.1, 8.0], "bonds_at_the_saddle": "C–C 2.03 Å", "log10_prefactor": 13.3}, {"step": "CF3CO* + H* → CF3CHO*", "rev-vdW-DF2": [0.45, 0.7, 4.9, 6.3, 7.2], "r²SCAN+rVV10": [0.49, 0.74, 4.5, 5.9, 6.9], "optB88-vdW": [0.36, 0.69, 5.0, 6.3, 7.3], "RPBE": [0.43, 0.67, 5.2, 6.5, 7.4], "bonds_at_the_saddle": "C–H 1.38 Å", "log10_prefactor": 12.4}, {"step": "CF3CHO* → CF3CHO(g)", "rev-vdW-DF2": [1.24, 1.24, 5.6, 7.7, 9.2], "r²SCAN+rVV10": [1.63, 1.63, 1.5, 4.4, 6.4], "optB88-vdW": [1.29, 1.29, 5.1, 7.4, 8.9], "RPBE": [0.15, 0.15, 13.0, 13.1, 13.1], "log10_prefactor": 18.7}, {"step": "CF3CO* → CF3* + CO*", "rev-vdW-DF2": [-0.88, 1.38, -0.8, 1.7, 3.5], "r²SCAN+rVV10": [-0.92, 1.41, -1.0, 1.5, 3.3], "optB88-vdW": [-0.89, 1.4, -0.9, 1.6, 3.4], "RPBE": [-0.99, 1.37, -0.7, 1.8, 3.6], "bonds_at_the_saddle": "C–C 2.02 Å", "log10_prefactor": 13.9}, {"step": "CF3* → CF2* + F*", "times": "1/2", "rev-vdW-DF2": [-0.09, 0.35, 9.2, 9.8, 10.3], "r²SCAN+rVV10": [-0.21, 0.34, 9.3, 9.9, 10.3], "optB88-vdW": [-0.09, 0.34, 9.3, 9.9, 10.4], "RPBE": [0.45, 8.1, 8.9, 9.5], "bonds_at_the_saddle": "C–F 1.94 Å", "log10_prefactor": 12.9}, {"step": "Rh(CO)* → Rh* + CO*", "values": "as above"}, {"step": "CF2* → CF* + F*", "times": "1/2", "rev-vdW-DF2": [-0.68, 0.38, 9.0, 9.7, 10.2], "r²SCAN+rVV10": [-0.83, 0.38, 9.0, 9.7, 10.2], "optB88-vdW": [-0.67, 0.36, 9.2, 9.8, 10.3], "RPBE": [-0.57, 0.43, 8.5, 9.2, 9.8], "bonds_at_the_saddle": "F–C 1.85 Å", "log10_prefactor": 13.0}, {"step": "CO* → CO(g)", "times": "3", "values": "as above"}, {"step": "C* + F* → CF*", "rev-vdW-DF2": [-0.44, 1.05, 1.6, 3.5, 4.9], "r²SCAN+rVV10": [-0.21, 1.28, -0.8, 1.5, 3.2], "optB88-vdW": [-0.41, 1.06, 1.5, 3.4, 4.8], "RPBE": [-0.61, 0.95, 2.6, 4.4, 5.6], "bonds_at_the_saddle": "C–F 1.92 Å", "log10_prefactor": 12.8}, {"step": "Rh* → Rh(s)", "values": "as above"}]}, "by_thermodynamics": {"about": "Each reactant's most favourable overall reaction by itself or with the film, whatever its rate, among the calculated solids and this network's gases, by rev-vdW-DF2's free energy at 300 °C.", "Rh(hfac)(CO)2": {"reaction": "Rh(hfac)(CO)2(g) → RhF3(s) + 4 C(s) + CHF3(g) + 2 CO2(g)", "electronic energy, and free energy at 200, 300 and 400 °C with each gas at 1 bar, in eV": {"rev-vdW-DF2": [-2.44, -3.49, -3.69, -3.89], "r²SCAN+rVV10": [-2.92, -3.97, -4.17, -4.37], "optB88-vdW": [-2.77, -3.82, -4.02, -4.22], "RPBE": [-1.55, -2.6, -2.8, -3.0]}, "agreement": "The functionals agree on the sign at 300 °C, where they differ by up to 1.37 eV, or 37% of its mean size."}, "AlH3(N(CH3)3)": {"reaction": "AlH3(N(CH3)3)(g) → AlN(s) + 3 CH4(g)", "electronic energy, and free energy at 200, 300 and 400 °C with each gas at 1 bar, in eV": {"rev-vdW-DF2": [-4.87, -5.97, -6.21, -6.44], "r²SCAN+rVV10": [-5.29, -6.39, -6.63, -6.86], "optB88-vdW": [-4.94, -6.04, -6.27, -6.5], "RPBE": [-4.98, -6.09, -6.32, -6.55]}, "agreement": "The functionals agree on the sign at 300 °C, where they differ by up to 0.42 eV, or 7% of its mean size."}}, "decomposition_in_the_gas": {"method": "Single points in Gaussian bases in our DFT code, on PBE0-D3(BJ) structures, for the single steps that a search with the learned potential OrbMol-v2 found likeliest. Saddles have transition-state theory's rates, and bonds that break without one a ceiling, from rejoining at every collision. The rates are for 10 Pa of the vapour in 100 Pa of N2, and are forward ones alone, so less is lost where the products rejoin. Surfaces, chains and routes of several steps aren't counted, and can be far faster. Against 5 measured rates of silanes' and aluminium alkyls' eliminations at high pressure, the rates were off by a mean factor of 18.1 in ωB97M-V, 19.8 in PBE0-D3(BJ) and 86.0 in r²SCAN-D4. As free-energy barriers, in ωB97M-V, 8 differences between them of over 0.2 eV (0.68 on average) were 29% off, and 100% had the right sign. So ωB97M-V missed our pass mark (tenfold, with differences under 50% off and 85% right in sign). No transition metal's rate was checked, nor the slowing at low pressure. These rates aren't in the simulation.", "Rh(hfac)(CO)2": {"fastest_at_400_°C": "Rh(hfac)(CO)2 → Rh(hfac)(CO) + CO", "log10 of a ceiling on the calculated channels' forward rate per second at 200, 300 and 400 °C": {"ωB97M-V": [-3.6, 0.2, 2.9], "PBE0-D3(BJ)": [-6.6, -2.2, 0.8], "r²SCAN-D4": [-8.3, -3.6, -0.4], "ωB97M(2)": [-6.4, -2.1, 1.0], "CCSD(T)": [-5.9, -1.6, 1.3]}}, "AlH3(N(CH3)3)": {"fastest_at_400_°C": "AlH3(N(CH3)3) → AlH3 + N(CH3)3", "log10 of a ceiling on the calculated channels' forward rate per second at 200, 300 and 400 °C": {"ωB97M-V": [2.3, 4.2, 5.3], "PBE0-D3(BJ)": [2.3, 4.2, 5.3], "r²SCAN-D4": [2.0, 4.1, 5.2], "ωB97M(2)": [2.2, 4.2, 5.3], "CCSD(T)": [2.1, 4.1, 5.3]}}}}, "simulated_growth": {"about": "Simulated every 25 °C. Growth is the metal's atoms a nm² in the last cycle, and counts from 0.15. It's unlimited, as in chemical vapour deposition, if it's over 30 or if a dose of the precursor by itself still deposits over a quarter as much after 200 to 1,900 s of it, on the shared steps, which lack any traps or routes that this cycle's add. That deposit may then still be changing, by tenfold or more. What one reactant deposits otherwise is named at about that share, and etching is a net loss of the metal. Such rates assume an endless supply of gas. Self-limited growth needn't be saturated, since the cycle may clear the residues that stop a reactant by itself. A window is where growth is self-limited, the metal's share of the deposit is within 9 at.% of the film's, the precursor doesn't go on depositing with its residues, and no foreign solid is named. One is named only if it's favoured at the end of every dose (in unlimited growth, of the precursor's), among the elements and the incomplete set of compounds, nearly all binary, that were calculated. The face also has to hold over one atom a nm² of each of its foreign elements, even if only in whole ligands, so a solid may be favoured within a window too. Of several, the one that gains most for each of its atoms is named, though another may be more stable. All four functionals put every checked deposition from a halide, a carbonyl or RuO4 too far uphill, by about half of its enthalpy's mean size, so a lack of growth, or etching, may be false even where they agree.", "doubt": "The precursor's carbon has no sink in the model's main runs, so any that stays shuts the face, and limits the growth by assumption. A lack of deposition by the precursor alone, or a window's upper end, is therefore no sign that it's stable. In the other limit, if its carbon can also become graphite with no barrier, which may be too easy, the precursor alone still stops up to 650 °C in rev-vdW-DF2. Other residues, or fragments that don't reach bare C, can still shut the face, so that is no sign of stability either.", "rev-vdW-DF2": {"outcomes": {"50 °C": "no growth of Rh, with solid AlF3 favoured", "75 °C": "no growth of Rh, with solid RhAl favoured; the co-reactant by itself, from the clean face, goes on depositing its own metal", "100 °C": "the cycles deposit an excess of the co-reactant's metal, with solid RhAl favoured; the co-reactant by itself, from the clean face, goes on depositing its own metal", "125 to 650 °C": "the cycles deposit an excess of the co-reactant's metal, off the film's composition, with solid RhAl favoured; the co-reactant by itself, from the clean face, goes on depositing its own metal"}, "°C": [100, 150, 200, 250, 300, 350, 400], "Rh in a cycle": [0.019, 0.87, 3.1, 4.8, 3.7, 5.3, 4.7], "Al in a cycle": [4.9, 220, 4600, 55000, 420000, 2400000, 10000000], "Rh from the precursor alone, with no sink for its carbon": [0, 0, 0, 0, 0, 0, 0], "Rh from the precursor alone, if its residues can form solids, and its carbon graphite, with no barrier": [0, 0, 0, 0, 0, 0, 0], "atoms from AlH3(N(CH3)3) alone, in one dose after a long exposure of the clean face": [5.7, 220, 4600, 55000, 420000, 2400000, 10000000], "still_changing_in_the_last_cycle": "300 °C", "C left in broken ligands by its first dose": [6.3, 7.3, 10, 12, 7.9, 7.4, 7.3], "at_75_°C_where_the_cycles_give_no_growth": {"left_on_each_nm2": {"Al*": 16, "CO*": 10, "Al(N(CH3)3)*": 3.3, "CH3C*": 1.1}, "most_limiting_step": "CO* → CO(g), in the dose and purge of AlH3(N(CH3)3). Its barrier on the bare face is 2.10 eV. Made ten times faster both ways, it raises the growth a few cycles later from 0.0014 to 0.0058, the most of 2 tried that pile up no residue. Over the last 20 of 200 more cycles the mean growth is 0.006 with that haste, and 0.00098 without."}}, "r²SCAN+rVV10": {"outcomes": {"50 °C": "no growth of Rh, with solid C favoured", "75 °C": "no growth of Rh, with solid AlF3 favoured", "100 °C": "no growth of Rh, with solid C favoured", "125 °C": "no growth of Rh, with solid RhAl favoured; the co-reactant by itself, from the clean face, goes on depositing its own metal", "150 °C": "the cycles deposit an excess of the co-reactant's metal, with solid RhAl favoured; the co-reactant by itself, from the clean face, goes on depositing its own metal", "175 to 650 °C": "the cycles deposit an excess of the co-reactant's metal, off the film's composition, with solid RhAl favoured; the co-reactant by itself, from the clean face, goes on depositing its own metal"}, "°C": [100, 150, 200, 250, 300, 350, 400], "Rh in a cycle": [0, 0.12, 2.5, 6.0, 5.6, 5.2, 4.8], "Al in a cycle": [0, 5.3, 160, 2600, 26000, 190000, 960000], "Rh from the precursor alone, with no sink for its carbon": [0.015, 0.0063, 0, 0, 0, 0, 0], "Rh from the precursor alone, if its residues can form solids, and its carbon graphite, with no barrier": [0.026, 0.0074, 0, 0, 0, 0, 0], "atoms from AlH3(N(CH3)3) alone, in one dose after a long exposure of the clean face": [0.094, 6.7, 160, 2600, 26000, 190000, 960000], "still_changing_in_the_last_cycle": "100 and 325 °C", "C left in broken ligands by its first dose": [6.9, 7.1, 8.1, 12, 12, 7.8, 7.6], "at_125_°C_where_the_cycles_give_no_growth": {"left_on_each_nm2": {"Al*": 16, "CO*": 9.2, "Al(N(CH3)3)*": 3.4, "H*": 2.4}, "most_limiting_step": "CO* → CO(g), in the dose and purge of AlH3(N(CH3)3). Its barrier on the bare face is 2.30 eV. Made ten times faster both ways, it raises the growth a few cycles later from 0.013 to 0.057, the most of 10 tried that pile up no residue. Over the last 20 of 200 more cycles the mean growth is 0.057 with that haste, and 0.013 without."}}, "optB88-vdW": {"outcomes": {"50 °C": "no growth of Rh, with solid AlF3 favoured; the co-reactant by itself, from the clean face, goes on depositing its own metal", "75 to 100 °C": "the cycles deposit an excess of the co-reactant's metal, with solid RhAl favoured; the co-reactant by itself, from the clean face, goes on depositing its own metal", "125 to 650 °C": "the cycles deposit an excess of the co-reactant's metal, off the film's composition, with solid RhAl favoured; the co-reactant by itself, from the clean face, goes on depositing its own metal"}, "°C": [100, 150, 200, 250, 300, 350, 400], "Rh in a cycle": [0.074, 2.0, 5.8, 7.7, 7.2, 6.3, 5.9], "Al in a cycle": [15, 620, 12000, 130000, 910000, 4800000, 11000000], "Rh from the precursor alone, with no sink for its carbon": [0, 0, 0, 0, 0, 0, 0], "Rh from the precursor alone, if its residues can form solids, and its carbon graphite, with no barrier": [0.0059, 0, 0, 0, 0, 0, 0], "atoms from AlH3(N(CH3)3) alone, in one dose after a long exposure of the clean face": [16, 620, 12000, 130000, 910000, 4800000, 11000000], "still_changing_in_the_last_cycle": "50 °C", "C left in broken ligands by its first dose": [6.5, 8.0, 11, 11, 7.4, 7.2, 7.1], "at_50_°C_where_the_cycles_give_no_growth": {"left_on_each_nm2": {"Al*": 16, "CO*": 6.5, "Al(N(CH3)3)*": 3.4, "CC(CF3)O*": 1.6}}}, "RPBE": {"outcomes": {"50 to 75 °C": "no growth of Rh, with solid RhAl favoured", "100 °C": "no growth of Rh, with solid RhAl favoured; the co-reactant by itself, from the clean face, goes on depositing its own metal", "125 to 150 °C": "the cycles deposit an excess of the co-reactant's metal, with solid RhAl favoured; the co-reactant by itself, from the clean face, goes on depositing its own metal", "175 to 200 °C": "the cycles deposit an excess of the co-reactant's metal, with solid AlF3 favoured; the co-reactant by itself, from the clean face, goes on depositing its own metal", "225 to 650 °C": "the cycles deposit an excess of the co-reactant's metal, with solid RhAl favoured; the co-reactant by itself, from the clean face, goes on depositing its own metal"}, "°C": [100, 150, 200, 250, 300, 350, 400], "Rh in a cycle": [0, 0.0072, 0.011, 0.0057, 0, 0, 0], "Al in a cycle": [0.75, 38, 940, 13000, 110000, 710000, 3300000], "Rh from the precursor alone, with no sink for its carbon": [0, 0, 0, 0, 0, 0, 0], "Rh from the precursor alone, if its residues can form solids, and its carbon graphite, with no barrier": [0, 0, 0, 0, 0, 0, 0], "atoms from AlH3(N(CH3)3) alone, in one dose after a long exposure of the clean face": [0.64, 37, 940, 13000, 110000, 710000, 3300000], "still_changing_in_the_last_cycle": "200 °C", "C left in broken ligands by its first dose": [0.51, 0.56, 0.65, 1.6, 1.7, 1.5, 1.4], "at_100_°C_where_the_cycles_give_no_growth": {"left_on_each_nm2": {"Al*": 16, "Al(N(CH3)3)*": 3.3, "CO*": 0.71, "C*": 0.36}, "most_limiting_step": "CO* → CO(g), in the dose and purge of AlH3(N(CH3)3). Its barrier on the bare face is 1.58 eV. Made ten times faster both ways, it raises the growth a few cycles later from 0.00034 to 0.00084, the most of 11 tried that pile up no residue. Over the last 20 of 200 more cycles the mean growth is 0.0014 with that haste, and 0.00029 without."}}, "rev-vdW-DF2, if every adsorbate crowds every other": {"50 to 75 °C": "no growth of Rh, with solid C favoured", "100 to 125 °C": "no growth of Rh, with solid RhAl favoured", "150 to 175 °C": "no growth of Rh, with solid C favoured", "200 to 250 °C": "no growth of Rh, with solid RhAl favoured", "275 to 550 °C": "no growth of Rh, with solid AlF3 favoured", "575 to 650 °C": "no growth of Rh, with solid RhAl favoured"}}, "one_simulated_cycle": {"about": "Cycle 100 of rev-vdW-DF2's simulation at 125 °C, on each nm². Only the largest amounts are given.", "doses": [{"dose": "Rh(hfac)(CO)2", "gases_given_off_less_taken_up": {"Rh(hfac)(CO)2(g)": -0.17, "CO(g)": 0.14, "AlH2(hfac)(g)": 0.12, "N(CH3)3(g)": 0.033, "H2(g)": 0.017}, "left_after_its_purge": {"Al*": 16, "CO*": 9.3, "Al(N(CH3)3)*": 3.0, "CH*": 1.1, "CH3C*": 0.6, "AlH*": 0.59}}, {"dose": "AlH3(N(CH3)3)", "gases_given_off_less_taken_up": {"H2(g)": 55, "AlH3(N(CH3)3)(g)": -37, "N(CH3)3(g)": 37, "CO(g)": 0.2, "AlH2(hfac)(g)": 0.05}, "left_after_its_purge": {"Al*": 16, "CO*": 9.1, "Al(N(CH3)3)*": 3.1, "CH*": 0.81, "CH3C*": 0.75, "AlH*": 0.7}}]}, "simulated_window_up_to_400_°C": {"rev-vdW-DF2": "none", "r²SCAN+rVV10": "none", "optB88-vdW": "none", "RPBE": "none", "agreement": "No functional has one.", "rev-vdW-DF2, if every adsorbate crowds every other": "none"}}